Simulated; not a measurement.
{"material": "amorphous SiO₂/largely crystalline HfO₂ with an oxide layer of 50% Dy and 50% Sn", "family": "dipole layers between amorphous silica and largely crystalline hafnia", "design": {"dopant": "Sn", "codopant": "Dy", "share": 50}, "added_cations_1e14_per_cm2": {"Dy": 3.63, "Sn": 3.63}, "method": "Learned potentials made this structure. NEP89 quenched the two films, and PET-MAD relaxed them, and then, with every mass set to 25 u, melted the middle of the stack at 5000 K, held it at 3200 K for 4.5 ps, cooled it to 1400 K in 9 ps and then to 100 K, and relaxed it. r²SCAN in our DFT code at 500 eV (PAW, Γ point, dipole correction) then relaxed it for up to 12 steps, towards 0.12 eV/Å. Atoms tagged 0 stayed where the potentials put them, and those tagged 2 moved as one body. The undoped stacks' and crystalline oxides' values were calculated beforehand in our DFT code, with the same PAW files. A threshold shift is the vacuum step of a blank, which is the same stack with a layer of HfO₂, less this stack's. The learned potential is poor for open 4f shells, so it melted Y in place of Dy, and only the DFT relaxation tells the two apart. There Dy is trivalent, with its 4f electrons held in the core, so their levels are left out of the gap.", "check_against_measurements": "This method missed its check: for six elements, differences between mean shifts were 0.32 V off, where 0.25 was allowed and predicting no change gives 0.44. That supports a large change's direction, and not its size. The other quantities are unchecked. Measured with Dy alone, in other stacks: about −0.25 V from a 1 nm cap, of which an unknown share reached the interface (Van Elshocht et al., Journal of Vacuum Science and Technology B 27, 209, 2009). No measured shift was compared for Sn.", "limits": "There is no silicon channel, gate metal or fixed charge, and the layer was put at the interface by hand. The potentials have no explicit long-range electrostatics. PET-MAD's energies favour large dipoles more than r²SCAN's do, so it probably exaggerates differences between layers. The slab's free faces can set its gap. The melt's height is fixed by an assumed volume for each oxide, which the added thickness mostly repeats.", "note": "This is one small glass. Its step scatters from glass to glass by 0.6 to 1.2 V, depending on the layer, so only the mean of many is a prediction. A state's shares are as our DFT code divides it among the atoms, and another division would give other shares.", "caution": "Some of these results are doubtful; see the notes after them.", "zero_of_the_shifts": "The blank only adds HfO₂ to HfO₂, which should shift nothing, yet its vacuum step lies 0.26 ± 0.05 V from that of the stack with no layer, for an unknown cause. So the zero of these shifts is unsure by about that much, and those from the blank were mostly more negative than the measured ones. This layer's mean shift is negative from the blank and positive from the stack with no layer, so the calculation doesn't show which way it moves a threshold.", "threshold_shift_of_all_cells_V": {"mean": -0.231, "standard_error": 0.069, "cells": 121, "mean_from_the_stack_with_no_layer": 0.03}, "r2SCAN": {"vacuum_step_hafnia_less_silica_eV": -2.409, "slab_gap_eV": 2.742, "highest_filled_state_shares": {"O": 0.96, "Si": 0.04, "Hf": 0.0, "Dy": 0.01, "Sn": 0.0}, "lowest_empty_state_shares": {"O": 0.56, "Si": 0.0, "Hf": 0.12, "Dy": 0.02, "Sn": 0.3}, "threshold_shift_V": 1.642, "largest_force_left_eV_per_angstrom": 0.048, "dopants": {"Dy": {"effective_coordination_number": 5.02, "oxygen_bond_angstrom": 2.237, "share_of_its_oxygens_on_Si": 0.43, "share_of_its_oxygens_on_Hf": 0.57}, "Sn": {"effective_coordination_number": 5.05, "oxygen_bond_angstrom": 2.025, "share_of_its_oxygens_on_Si": 0.4, "share_of_its_oxygens_on_Hf": 0.6}}, "Si_O_Si_bridges": 40, "oxygens_on_one_Si": 16, "O_O_bonds": 0}, "structure_from_the_learned_potentials": {"cell_angstrom": [10.5, 10.5, 29.0], "elements": "O Si Si O O Si Si O O Si O O O O O O Si Si O O O O O Si O O O O O Si O O Si Si Si O O O O O Si O Si O O Si O Si O O O O O O Si Si Si O Si O Si O O O O O Si Si Si O O O O O Hf O O O O O Hf O Hf O Hf O O O O Hf O O O O O Hf O Hf Hf O Hf O O Hf Hf O O O O Hf O O Hf O O Hf Hf O Hf Hf O Hf Hf O O O Hf O O O O Hf O Hf O O Hf Hf O O O O O O O Dy Dy Sn O O O O O Dy O O O O Sn Dy Sn Sn O O O O", "tags": "1000100101101101111100110000111110100111001011001001100111001011001001112222122121212212112222211222212112121122122112121111112121122112221111111111111111111111111111", "positions_angstrom": [[1.419, 3.135, 10.785], [0.858, 0.258, 6.468], [0.683, 7.931, 6.12], [0.767, 7.976, 7.75], [9.534, 7.224, 10.871], [5.648, 7.048, 6.374], [1.409, 3.101, 6.533], [5.564, 9.081, 11.75], [6.904, 7.275, 5.322], [2.103, 4.775, 14.417], [10.331, 1.837, 12.47], [8.52, 2.298, 7.995], [2.256, 6.322, 13.903], [1.407, 3.78, 13.372], [2.857, 6.079, 7.839], [3.845, 1.47, 15.402], [2.057, 7.95, 11.111], [1.278, 2.551, 12.274], [7.608, 1.275, 12.708], [2.172, 8.937, 9.834], [10.346, 3.455, 6.274], [1.143, 9.414, 5.586], [4.864, 6.839, 13.99], [9.859, 8.744, 11.231], [4.306, 6.373, 5.718], [8.108, 4.556, 6.774], [7.948, 8.412, 7.406], [8.141, 2.042, 5.522], [3.367, 6.686, 17.664], [7.648, 2.567, 9.388], [8.639, 2.752, 10.715], [2.014, 6.479, 10.415], [5.678, 8.085, 10.437], [8.178, 8.204, 5.786], [8.782, 2.301, 12.271], [1.36, 10.481, 7.99], [1.685, 6.778, 5.592], [3.497, 1.88, 9.834], [6.258, 9.183, 9.378], [0.809, 8.562, 11.982], [8.206, 0.493, 6.076], [6.148, 6.028, 7.522], [8.557, 5.112, 13.311], [6.993, 0.261, 7.17], [3.288, 7.95, 12.135], [5.385, 1.594, 14.812], [1.627, 2.932, 8.12], [8.802, 3.104, 6.599], [10.114, 9.472, 9.784], [5.395, 8.51, 7.104], [6.852, 3.969, 9.025], [7.239, 5.647, 14.178], [4.476, 7.11, 9.828], [9.749, 0.4, 6.59], [2.838, 5.842, 6.245], [2.491, 3.066, 9.527], [8.257, 6.333, 10.584], [6.842, 7.048, 10.818], [6.639, 9.308, 7.839], [1.596, 1.596, 5.9], [3.403, 7.493, 13.683], [2.412, 4.269, 5.96], [6.238, 1.033, 16.096], [6.549, 1.535, 9.882], [9.667, 7.594, 5.596], [8.064, 9.692, 5.081], [3.248, 6.041, 9.418], [0.899, 9.18, 8.841], [7.376, 5.182, 8.091], [8.431, 5.947, 9.031], [9.8, 5.893, 13.916], [3.409, 4.446, 9.634], [4.519, 6.486, 22.108], [4.189, 8.235, 23.919], [3.041, 9.986, 23.493], [6.998, 4.736, 23.872], [5.772, 4.919, 20.266], [9.442, 8.239, 23.916], [7.041, 9.989, 21.913], [3.806, 2.119, 19.69], [0.377, 1.236, 22.386], [3.584, 4.234, 14.85], [5.634, 4.735, 22.394], [1.939, 1.862, 17.826], [3.044, 2.985, 23.49], [1.746, 4.741, 23.869], [8.734, 9.406, 12.106], [7.047, 6.48, 21.911], [8.458, 7.878, 16.743], [6.991, 9.944, 19.827], [4.517, 2.986, 22.1], [4.515, 9.989, 22.108], [9.768, 6.489, 22.103], [1.744, 1.236, 23.859], [9.442, 4.741, 23.919], [1.767, 9.751, 19.728], [0.483, 8.209, 20.209], [8.297, 6.486, 23.496], [5.632, 1.238, 22.398], [9.44, 1.232, 23.914], [8.295, 2.987, 23.501], [0.422, 9.752, 18.138], [1.791, 2.99, 21.906], [1.889, 6.403, 19.369], [3.673, 4.814, 16.956], [7.047, 2.986, 21.915], [1.167, 0.532, 15.359], [9.767, 2.99, 22.111], [0.429, 4.484, 19.974], [1.958, 2.793, 19.664], [9.761, 9.986, 22.098], [7.0, 8.236, 23.865], [6.53, 7.054, 15.895], [1.791, 9.983, 21.906], [1.796, 6.486, 21.906], [5.765, 3.087, 19.526], [6.96, 6.586, 19.829], [4.186, 1.24, 23.919], [7.373, 9.898, 16.565], [3.044, 6.485, 23.494], [5.672, 8.302, 20.18], [2.675, 0.265, 14.254], [4.532, 8.272, 18.314], [0.522, 6.843, 17.984], [2.727, 4.594, 18.86], [5.055, 3.84, 12.28], [0.382, 4.74, 22.392], [3.164, 9.839, 18.246], [1.748, 8.238, 23.863], [7.516, 3.338, 18.547], [8.381, 10.011, 18.375], [8.295, 9.985, 23.495], [6.998, 1.24, 23.874], [9.529, 8.21, 18.646], [5.397, 8.554, 16.345], [4.188, 4.732, 23.914], [0.381, 8.24, 22.388], [5.63, 8.237, 22.394], [7.278, 9.025, 14.663], [6.184, 1.252, 20.278], [8.918, 4.836, 16.664], [5.816, 10.059, 18.197], [0.904, 1.12, 20.239], [5.235, 0.654, 13.491], [1.557, 4.906, 15.962], [10.258, 6.306, 15.927], [7.938, 2.849, 16.22], [5.363, 4.794, 13.928], [6.199, 6.904, 18.027], [8.631, 3.47, 13.489], [3.049, 8.834, 14.512], [8.754, 6.091, 19.18], [5.425, 5.405, 16.069], [4.09, 1.148, 17.626], [8.86, 0.768, 16.118], [3.012, 7.981, 19.833], [9.869, 2.625, 17.636], [8.286, 5.204, 11.728], [6.993, 9.876, 12.89], [5.009, 1.943, 11.282], [0.238, 0.944, 17.05], [9.354, 4.288, 18.618], [2.411, 1.421, 12.651], [8.192, 8.266, 20.133], [4.882, 3.304, 17.69], [6.102, 3.037, 14.764]]}, "structure_after_r2SCAN": {"cell_angstrom": [10.5, 10.5, 29.0], "elements": "O Si Si O O Si Si O O Si O O O O O O Si Si O O O O O Si O O O O O Si O O Si Si Si O O O O O Si O Si O O Si O Si O O O O O O Si Si Si O Si O Si O O O O O Si Si Si O O O O O Hf O O O O O Hf O Hf O Hf O O O O Hf O O O O O Hf O Hf Hf O Hf O O Hf Hf O O O O Hf O O Hf O O Hf Hf O Hf Hf O Hf Hf O O O Hf O O O O Hf O Hf O O Hf Hf O O O O O O O Dy Dy Sn O O O O O Dy O O O O Sn Dy Sn Sn O O O O", "tags": "1000100101101101111100110000111110100111001011001001100111001011001001112222122121212212112222211222212112121122122112121111112121122112221111111111111111111111111111", "positions_angstrom": [[1.361, 2.945, 10.732], [0.858, 0.258, 6.468], [0.683, 7.931, 6.12], [0.767, 7.976, 7.75], [9.526, 7.103, 10.962], [5.648, 7.048, 6.374], [1.409, 3.101, 6.533], [5.486, 8.966, 11.669], [6.904, 7.275, 5.322], [1.994, 4.497, 14.24], [10.235, 1.541, 12.348], [8.52, 2.298, 7.995], [2.225, 6.003, 13.652], [1.231, 3.469, 13.291], [2.857, 6.079, 7.839], [3.695, 1.111, 15.266], [2.037, 7.91, 11.08], [1.185, 2.265, 12.17], [7.494, 1.08, 12.624], [2.171, 8.939, 9.844], [10.346, 3.455, 6.274], [1.143, 9.414, 5.586], [4.799, 6.558, 13.854], [9.847, 8.643, 11.241], [4.306, 6.373, 5.718], [8.108, 4.556, 6.774], [7.948, 8.412, 7.406], [8.141, 2.042, 5.522], [3.216, 6.294, 17.532], [7.594, 2.531, 9.34], [8.579, 2.604, 10.67], [1.968, 6.454, 10.373], [5.669, 7.971, 10.377], [8.178, 8.204, 5.786], [8.704, 2.062, 12.18], [1.36, 10.481, 7.99], [1.685, 6.778, 5.592], [3.474, 1.79, 9.748], [6.285, 9.101, 9.376], [0.805, 8.51, 11.99], [8.206, 0.493, 6.076], [6.148, 6.028, 7.522], [8.465, 4.866, 13.188], [6.993, 0.261, 7.17], [3.26, 7.876, 12.114], [5.236, 1.287, 14.705], [1.627, 2.932, 8.12], [8.802, 3.104, 6.599], [10.1, 9.376, 9.799], [5.395, 8.51, 7.104], [6.852, 3.969, 9.025], [7.138, 5.338, 14.063], [4.465, 7.007, 9.811], [9.749, 0.4, 6.59], [2.838, 5.842, 6.245], [2.473, 2.991, 9.513], [8.251, 6.242, 10.577], [6.844, 6.973, 10.829], [6.639, 9.308, 7.839], [1.596, 1.596, 5.9], [3.331, 7.225, 13.596], [2.412, 4.269, 5.96], [6.13, 0.708, 15.948], [6.491, 1.469, 9.746], [9.667, 7.594, 5.596], [8.064, 9.692, 5.081], [3.21, 5.975, 9.409], [0.899, 9.18, 8.841], [7.376, 5.182, 8.091], [8.442, 5.953, 9.009], [9.721, 5.649, 13.744], [3.341, 4.39, 9.667], [4.316, 6.085, 21.886], [3.986, 7.834, 23.697], [2.838, 9.585, 23.271], [6.795, 4.335, 23.65], [5.595, 4.527, 20.045], [9.239, 7.838, 23.694], [6.838, 9.588, 21.691], [3.624, 1.75, 19.494], [0.174, 0.835, 22.164], [3.452, 3.891, 14.663], [5.431, 4.334, 22.172], [1.802, 1.451, 17.622], [2.841, 2.585, 23.268], [1.543, 4.34, 23.647], [8.721, 9.294, 12.127], [6.844, 6.079, 21.689], [8.312, 7.545, 16.568], [6.824, 9.562, 19.62], [4.314, 2.585, 21.878], [4.312, 9.588, 21.886], [9.565, 6.089, 21.881], [1.542, 0.835, 23.637], [9.238, 4.34, 23.697], [1.585, 9.375, 19.515], [0.291, 7.84, 20.013], [8.094, 6.085, 23.274], [5.429, 0.837, 22.176], [9.236, 0.831, 23.692], [8.092, 2.586, 23.279], [0.282, 9.345, 17.894], [1.588, 2.589, 21.684], [1.724, 6.021, 19.194], [3.513, 4.449, 16.779], [6.844, 2.586, 21.693], [1.033, 0.172, 15.142], [9.564, 2.589, 21.889], [0.227, 4.09, 19.783], [1.783, 2.4, 19.451], [9.558, 9.585, 21.876], [6.797, 7.835, 23.643], [6.329, 6.756, 15.693], [1.588, 9.582, 21.684], [1.593, 6.085, 21.684], [5.646, 2.712, 19.298], [6.783, 6.193, 19.604], [3.983, 0.84, 23.697], [7.261, 9.571, 16.407], [2.84, 6.084, 23.272], [5.488, 7.911, 19.983], [2.557, -0.101, 14.073], [4.354, 7.9, 18.128], [0.363, 6.468, 17.826], [2.522, 4.199, 18.659], [5.013, 3.553, 12.141], [0.179, 4.339, 22.17], [3.022, 9.482, 18.104], [1.545, 7.837, 23.641], [7.382, 2.965, 18.306], [8.263, 9.678, 18.224], [8.092, 9.584, 23.273], [6.795, 0.839, 23.652], [9.359, 7.835, 18.462], [5.164, 8.206, 16.162], [3.985, 4.331, 23.692], [0.178, 7.839, 22.166], [5.427, 7.836, 22.172], [7.12, 8.709, 14.528], [5.991, 0.86, 20.05], [8.849, 4.466, 16.441], [5.685, 9.67, 17.989], [0.696, 0.728, 20.021], [5.133, 0.367, 13.377], [1.448, 4.681, 15.775], [10.102, 6.036, 15.765], [7.899, 2.508, 15.89], [5.248, 4.482, 13.8], [6.039, 6.566, 17.821], [8.561, 3.222, 13.411], [2.915, 8.483, 14.519], [8.571, 5.69, 18.958], [5.256, 5.079, 15.897], [3.972, 0.769, 17.475], [8.75, 0.407, 15.907], [2.819, 7.615, 19.655], [9.762, 2.257, 17.405], [8.208, 5.012, 11.613], [6.924, 9.669, 12.812], [4.964, 1.645, 11.184], [0.114, 0.562, 16.842], [9.206, 3.905, 18.384], [2.321, 1.138, 12.524], [8.001, 7.864, 19.921], [4.713, 2.944, 17.508], [5.956, 2.727, 14.646]]}, "notes_on_the_results": {"known_limit": "Where our DFT code holds a lanthanide's 4f shell in the core, it uses pslibrary's PAW files with an added f projector. That projector was set by agreement with VASP, so a repeat in VASP isn't wholly independent. "}, "run_times": ["melt and quench of 2 cells with the learned potential PET-MAD, 64 runs (166 atoms): 2,540 to 7,335 s each on 4 vCPUs (AMD EPYC, Intel Xeon).", "r²SCAN relaxation in our DFT code, 127 runs (166 atoms): 110 to 2,167 s each on 16 vCPUs (AMD EPYC, Intel Xeon).", "HSE06 single point in our DFT code, 3 runs (166 atoms): 571 to 743 s each on 16 vCPUs (AMD EPYC)."]}